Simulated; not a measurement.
{"formula": "Ba2(O2)F2", "space_group": "C2/m", "property": "surface energy and band edges", "of": {"face": "(0 0 1)", "termination": "F, with Ba at 0.93 Å beneath it as cut"}, "method": {"name": "r²SCAN on a slab, with HSE06 for the band edges that are marked so", "program": "dft", "known_error": "In our tests on ten faces, ionisation energies were on average 0.4 eV off in HSE06 and 0.8 in r²SCAN, and up to 1.1 and 1.7 too low (MgO), and seven faces' affinities 0.3 and 0.4 eV off on average, and up to 0.9 and 1.2; the surface energy is untested."}, "notes": ["The cut breaks 12.3 Ba–F (2.68 Å) bonds per nm², for the two new faces together.", "The slab is bare and stoichiometric. A learned potential (PET-OMat) chose its cut and starting positions, from which r²SCAN relaxed it, with its middle held. A reconstruction may have been missed.", "The remaining notes are on the crystal's structure and ground state.", "The gap in r²SCAN is typically 20 to 30% too narrow, by our tests."], "caution": "The crystal's structure or ground state is in some doubt; see the notes after the results.", "values": {"surface_energy_J_per_m2": 0.36, "ionisation_energy_eV": 4.46, "electron_affinity_eV": 1.01, "ionisation_energy_hse06_eV": 5.32, "electron_affinity_hse06_eV": 0.43, "gap_at_face_eV": 3.45, "tensile_surface_stress_averaged_over_directions_N_per_m": 0.9, "outer_atoms_move_out_from_slab_middle_A": {"F": -0.09}}, "structure": {"cell": {"a": 6.903, "b": 4.712, "c": 6.966, "beta": 93.76}, "sites": [["Ba", "4i", 0.1976, 0, 0.7599], ["O", "4g", 0, 0.342, 0], ["F", "4i", 0.1824, 0, 0.3742]], "relaxed_in": "r²SCAN", "starting_structure": "a calculated one from the Open Quantum Materials Database", "slab": {"atoms": 18, "thickness_A": 20.9, "surface_cell": {"a": 4.18, "b": 4.18, "gamma": 68.6}}}, "ground_state": {"method": "r²SCAN", "program": "dft", "energy_above_hull_meV_per_atom": 43, "magnetic_order": "none"}, "notes_on_the_results": {"notes": ["The remaining notes are on the crystal's structure and ground state.", "Another structure of this formula, one from OQMD in space group C2/m too but with its atoms arranged differently, lies 25 meV per atom below the crystal."]}, "run_times": {"this_property": ["The learned potential PET-OMat, first guess at the structure, which DFT may not use (6 atoms): 14 s on 4 vCPUs (AMD EPYC).", "The learned potential PET-OMat, screening and relaxations of candidate slabs, 3 runs (at most 128 atoms): from 51 s (1 face) to 3.0 min (13 faces) on 16 vCPUs (AMD EPYC), summing to 5.1 min.", "r²SCAN relaxation in a fixed cell (12 atoms, 16 k-points, cell with vacuum, 4 steps): 16 s on 4 vCPUs (AMD EPYC).", "r²SCAN relaxation in a fixed cell, 4 runs (cell with vacuum): from 9 s (18 atoms, 16 k-points, 2 steps) to 29 s (30 atoms, 12 k-points, 12 steps) on 16 vCPUs (AMD EPYC), summing to 81 s.", "r²SCAN single point, 7 runs: from 7 s (6 atoms, 100 k-points) to 18 s (24 atoms, 6 k-points, cell with vacuum) on 4 vCPUs (AMD EPYC), summing to 81 s.", "r²SCAN single point, 3 runs (15 k-points, cell with vacuum): from 10 s (24 atoms) to 15 s (36 atoms) on 16 vCPUs (AMD EPYC), summing to 38 s.", "r²SCAN single point with band energies, 2 runs (cell with vacuum): 12 s (18 atoms, 25 k-points, bands at 34 k-points) and 38 s (36 atoms, 15 k-points, bands at 35 k-points) on 16 vCPUs (AMD EPYC).", "r²SCAN single point with band energies, 2 runs (6 atoms, bands at 1 k-point): 6 s (48 k-points) and 6 s (64 k-points) on 4 vCPUs (AMD EPYC).", "HSE06 single point with band energies (6 atoms, 48 k-points, bands at 3 k-points): 8 s on 16 vCPUs (AMD EPYC).", "HSE06 single point, 2 runs (cell with vacuum): 11 s (12 atoms, 9 k-points) and 24 s (24 atoms, 6 k-points) on 16 vCPUs (AMD EPYC).", "Together these used 2.4 vCPU-hours.", "These runs were for 3 cuts of its faces together."]}}